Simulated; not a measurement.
{"material": "Sr₀.₅Pb₀.₅ZrO₃/La₀.₅Bi₀.₅Sc₀.₂₅Lu₀.₇₅O₃ on PbHfO₃(001)", "family": "junctions of perovskite oxides", "design": {"substrate": "PbHfO3", "face": "001", "first": "Sr0.5Pb0.5ZrO3", "second": "La0.5Bi0.5Sc0.25Lu0.75O3"}, "junction": "Sr₀.₅Pb₀.₅ZrO₃/La₀.₅Bi₀.₅Sc₀.₂₅Lu₀.₇₅O₃ on PbHfO₃(001)", "structure": "perovskite", "substrate": "PbHfO₃", "face": "(001)", "method": {"program": "dft", "version": "0.2.0 for most permittivities and relaxations of superlattices", "settings": "PAW at 520 eV. Each layer is relaxed in r²SCAN as a strained bulk crystal. Its band edges are those of a dielectric-dependent hybrid, which is PBE0 with its share of exact exchange set once to the inverse of the layer's electronic permittivity in r²SCAN. r²SCAN adds the shifts from a finer k-mesh and from spin–orbit coupling. The potentials at the atoms of an r²SCAN superlattice line up the two layers, whose middles are held while the interfaces relax, and the barriers are the mean of its two interfaces'."}, "check_against_measurements": {"summary": "The barrier for holes was compared with five measured junctions (Schafranek et al., 2011; Treske et al., 2015; Baniecki et al., 2017; Kim et al., 2019; Hoffmann et al., 2026), which are too few for a verdict. Two of the five are photoemission values that their authors think 0.3 and 0.4 eV too small, and two more junctions were left out since laboratories disagree. Its mean error was 0.58 eV in a value, more than the measured values' mean size of 0.34 eV, and 0.43 eV in a change between two junctions, which beats predicting no change (0.73 eV) only through one of the five. Two barriers calculated as 1.1 eV were measured as 0.16 and 0.30 eV, and one calculated as −0.54 eV as 0.15 eV. HSE06, which hadn't been chosen beforehand, did better on the same five, with 0.37 eV in a value and 0.16 eV in a change. The barrier for electrons did worse than predicting no change, with a mean error of 1.2 eV on six junctions, whose values were derived from valence offsets and gaps, or from tunnelling fits that their authors call underestimates (Kim et al., 2017 and 2019; Cho et al., 2021). Alloys and the gaps are unchecked.", "properties": {"barrier for holes": {"bar": "missed, with too few cases, an error in a change of 0.43 eV, against a bar of 0.35 and 0.73 for predicting no change, and an error in a value of 0.58 eV, against a bar of 0.17", "least_change_taken_as_resolved": "0.75 eV"}}, "failed": {"barrier for electrons": "an error in a change of 0.83 eV, against a bar of 0.13 and 0.27 for predicting no change"}}, "warnings": "An alloy is one small ordered cell, the interfaces are undoped, and the atoms don't vibrate. Whether a layer could be grown, or would relax its strain, separate or take another structure, is untested. Each bulk layer keeps a centre of inversion, so a ferroelectric is calculated unpolarised. The superlattice's free planes can polarise. In five junctions with a titanate, barring their moves in the plane changed the r²SCAN line-up by up to 0.05 eV. Relaxed in the DFT code's r²SCAN, eleven alloys' lattice constants lay from 0.1% below to 0.8% above the interpolated ones, so an alloy's strains can be out by that much. Two B cations in equal amounts are in rock-salt order, whose gap may be far from a random alloy's. The layers share an AO plane at one interface and a BO₂ plane at the other, and the barriers are the mean of the two. Those planes leave no charge even where the cations' valences differ, so any electron gas is left out.", "definitions": "The barrier for electrons is the second layer's conduction edge less the first's, and that for holes is the first's valence edge less the second's. Of the four methods, the last is the result, and the only one that the check against measurements speaks of. The substrate only sets the lattice in the plane. Strain is positive under tension, against a lattice that in an alloy is interpolated linearly between calculated ones.", "barriers_from_the_first_layer_into_the_second_eV": {"r²SCAN": {"electrons": -0.001, "holes": 0.13}, "HSE06": {"electrons": -0.046, "holes": 0.217}, "dielectric-dependent hybrid": {"electrons": -0.028, "holes": 0.218}, "that hybrid with spin–orbit coupling": {"electrons": -0.522, "holes": 0.179}}, "calculated_alignment": "staggered (type II)", "layers": [{"material": "Sr₀.₅Pb₀.₅ZrO₃", "is_an_ordered_model_of_an_alloy": true, "strains_along_the_cell_vectors_in_the_plane_percent": [-0.26, -0.26], "principal_strains_in_the_plane_percent": [-0.26, -0.26], "strain_along_the_growth_percent": 0.18, "mean_bonds_A": {"Zr–O": 2.102}, "mean_B_O_B_angles_degrees": {"in the plane": 156.3, "across the plane": 157.1}, "electronic_permittivity_r2scan": 5.03, "share_of_exact_exchange": 0.199, "orbitals_of_the_edges_r2scan": {"valence": {"O 2p": 0.766, "Pb 6s": 0.226}, "conduction": {"O 2s": 0.007, "O 2p": 0.017, "Zr 4d": 0.918, "Pb 6p": 0.056}}, "gap_eV": {"r²SCAN": 3.406, "HSE06": 4.149, "dielectric-dependent hybrid": 4.469, "that hybrid with spin–orbit coupling": 4.29}, "structure_before_relaxing_A": {"symbols": ["O", "O", "O", "O", "O", "O", "O", "O", "O", "O", "O", "O", "Zr", "Zr", "Zr", "Zr", "Sr", "Pb", "Sr", "Pb"], "cell": [[5.814, 0.0, 0.0], [0.0, 5.814, 0.0], [0.0, 0.0, 8.255753]], "positions": [[1.30815, 1.59885, -0.206405], [4.21515, 1.30815, 0.206405], [1.59885, 4.50585, -0.206405], [4.50585, 4.21515, 0.206405], [0.290684, 0.0, 2.063938], [2.616316, 2.907, 2.063938], [1.30815, 1.59885, 4.334282], [4.21515, 1.30815, 3.921472], [1.59885, 4.50585, 4.334282], [4.50585, 4.21515, 3.921472], [-0.290684, 0.0, 6.191815], [3.197684, 2.907, 6.191815], [0.0, 0.0, 0.0], [2.907, 2.907, 0.0], [0.0, 0.0, 4.127877], [2.907, 2.907, 4.127877], [2.907, 0.0, 2.063938], [0.0, 2.907, 2.063938], [2.907, 0.0, 6.191815], [0.0, 2.907, 6.191815]]}, "structure_after_relaxing_A": {"symbols": ["O", "O", "O", "O", "O", "O", "O", "O", "O", "O", "O", "O", "Zr", "Zr", "Zr", "Zr", "Sr", "Pb", "Sr", "Pb"], "cell": [[5.814, 0.0, 0.0], [0.0, 5.814, 0.0], [0.0, 0.0, 8.257716]], "positions": [[1.26852, 1.640359, 7.906318], [4.128564, 1.224382, 0.26912], [1.685436, 4.589618, 7.988596], [4.54548, 4.173641, 0.351398], [0.413203, 0.081642, 2.064429], [2.495987, 2.970944, 2.064429], [1.26852, 1.640359, 4.480256], [4.128564, 1.224382, 3.859738], [1.685436, 4.589618, 4.397978], [4.54548, 4.173641, 3.77746], [5.400797, -0.081642, 6.193287], [3.318013, 2.843056, 6.193287], [-0.0, -0.0, 0.0], [2.907, 2.907, 0.0], [-0.0, -0.0, 4.128858], [2.907, 2.907, 4.128858], [2.935125, -0.15376, 2.064429], [-0.040952, 2.816109, 2.064429], [2.878875, 0.15376, 6.193287], [0.040952, 2.997891, 6.193287]]}}, {"material": "La₀.₅Bi₀.₅Sc₀.₂₅Lu₀.₇₅O₃", "is_an_ordered_model_of_an_alloy": true, "strains_along_the_cell_vectors_in_the_plane_percent": [-0.67, -0.67], "principal_strains_in_the_plane_percent": [-0.67, -0.67], "strain_along_the_growth_percent": 0.75, "mean_bonds_A": {"Sc–O": 2.132, "Lu–O": 2.208}, "mean_B_O_B_angles_degrees": {"in the plane": 141.3, "across the plane": 141.6}, "electronic_permittivity_r2scan": 5.02, "share_of_exact_exchange": 0.199, "orbitals_of_the_edges_r2scan": {"valence": {"O 2p": 0.773, "Lu 4f": 0.074, "La 4f": 0.007, "Bi 6s": 0.13}, "conduction": {"O 2s": 0.061, "O 2p": 0.162, "Sc 3d": 0.057, "Lu 5d": 0.156, "La 5d": 0.015, "La 4f": 0.031, "Bi 6s": 0.01, "Bi 6p": 0.496}}, "gap_eV": {"r²SCAN": 3.536, "HSE06": 4.319, "dielectric-dependent hybrid": 4.659, "that hybrid with spin–orbit coupling": 3.947}, "structure_before_relaxing_A": {"symbols": ["O", "O", "O", "O", "O", "O", "O", "O", "O", "O", "O", "O", "Sc", "Lu", "Lu", "Lu", "La", "Bi", "La", "Bi"], "cell": [[5.814, 0.0, 0.0], [0.0, 5.814, 0.0], [0.0, 0.0, 8.311272]], "positions": [[1.30815, 1.59885, -0.207767], [4.21515, 1.30815, 0.207767], [1.59885, 4.50585, -0.207767], [4.50585, 4.21515, 0.207767], [0.290721, 0.0, 2.077818], [2.616279, 2.907, 2.077818], [1.30815, 1.59885, 4.363403], [4.21515, 1.30815, 3.94787], [1.59885, 4.50585, 4.363403], [4.50585, 4.21515, 3.94787], [-0.290721, 0.0, 6.233454], [3.197721, 2.907, 6.233454], [0.0, 0.0, 0.0], [2.907, 2.907, 0.0], [0.0, 0.0, 4.155636], [2.907, 2.907, 4.155636], [2.907, 0.0, 2.077818], [0.0, 2.907, 2.077818], [2.907, 0.0, 6.233454], [0.0, 2.907, 6.233454]]}, "structure_after_relaxing_A": {"symbols": ["O", "O", "O", "O", "O", "O", "O", "O", "O", "O", "O", "O", "Sc", "Lu", "Lu", "Lu", "La", "Bi", "La", "Bi"], "cell": [[5.814, 0.0, 0.0], [0.0, 5.814, 0.0], [0.00407, -0.011421, 8.340226]], "positions": [[1.090456, 1.746553, 7.800487], [4.027517, 1.069842, 0.405182], [1.790553, 4.732737, 7.935045], [4.727614, 4.056025, 0.539739], [0.632157, 0.22341, 2.030442], [2.158049, 3.129233, 2.078742], [1.105981, 1.79878, 4.803183], [3.941433, 1.043431, 3.753963], [1.876636, 4.759147, 4.586264], [4.712089, 4.003798, 3.537043], [5.185913, -0.234832, 6.309784], [3.660021, 2.673346, 6.261485], [0.0, -0.0, 0.0], [2.907, 2.907, 0.0], [0.002035, -0.005711, 4.170113], [2.909035, 2.901289, 4.170113], [2.941265, -0.238498, 2.064873], [-0.071262, 2.725599, 2.025944], [2.876805, 0.227077, 6.275353], [0.075332, 3.07698, 6.314283]]}}], "superlattice": {"thicknesses_A": {"La₀.₅Bi₀.₅Sc₀.₂₅Lu₀.₇₅O₃": 22.9, "Sr₀.₅Pb₀.₅ZrO₃": 26.8}, "atoms_held": [1, 3, 6, 8, 11, 14, 17, 20, 23, 26, 29, 31, 34, 36, 39, 42, 45, 48, 51, 53, 56, 59, 63, 66, 70, 73, 76, 79, 82, 85, 89, 92, 95, 98, 102, 105, 108, 111, 115, 118], "structure_before_relaxing_A": {"symbols": ["O", "O", "O", "O", "O", "O", "O", "O", "O", "O", "O", "O", "O", "O", "O", "O", "O", "O", "O", "O", "O", "O", "O", "O", "O", "O", "O", "O", "O", "O", "O", "O", "O", "Sc", "Sc", "Sc", "Lu", "Lu", "Lu", "Lu", "Lu", "Lu", "Lu", "Lu", "La", "La", "La", "Bi", "Bi", "Bi", "La", "La", "Bi", "Bi", "Bi", "O", "O", "O", "O", "O", "O", "O", "O", "O", "O", "O", "O", "O", "O", "O", "O", "O", "O", "O", "O", "O", "O", "O", "O", "O", "O", "O", "O", "O", "O", "O", "O", "O", "O", "O", "O", "O", "O", "O", "Zr", "Zr", "Zr", "Zr", "Zr", "Zr", "Zr", "Zr", "Zr", "Zr", "Zr", "Zr", "Zr", "Sr", "Sr", "Sr", "Pb", "Pb", "Pb", "Sr", "Sr", "Sr", "Sr", "Pb", "Pb", "Pb"], "cell": [[5.814, 0.0, 0.0], [0.0, 5.814, 0.0], [0.011192, -0.031408, 49.773198]], "positions": [[1.097579, 1.726566, 49.233459], [1.090456, 1.746553, 7.800487], [1.094526, 1.735132, 16.140713], [4.031587, 1.058421, 8.745408], [4.035657, 1.047, 17.085634], [1.797676, 4.71275, 49.368017], [1.790553, 4.732737, 7.935045], [1.794623, 4.721316, 16.275271], [4.731684, 4.044604, 8.879965], [4.735754, 4.033183, 17.220191], [0.632157, 0.22341, 2.030442], [0.636227, 0.211989, 10.370668], [0.640297, 0.200568, 18.710894], [2.158049, 3.129233, 2.078742], [2.162119, 3.117812, 10.418968], [2.166189, 3.106391, 18.759194], [1.105981, 1.79878, 4.803183], [1.110051, 1.787359, 13.143409], [1.114121, 1.775938, 21.483635], [3.941433, 1.043431, 3.753963], [3.945503, 1.03201, 12.094189], [3.949573, 1.020589, 20.434415], [1.876636, 4.759147, 4.586264], [1.880706, 4.747726, 12.92649], [1.884776, 4.736305, 21.266716], [4.712089, 4.003798, 3.537043], [4.716159, 3.992377, 11.877269], [4.720229, 3.980956, 20.217495], [5.185913, 5.579168, 6.309784], [5.189983, 5.567747, 14.65001], [3.660021, 2.673346, 6.261485], [3.664091, 2.661925, 14.601711], [3.668161, 2.650504, 22.941937], [0.0, 0.0, -0.0], [0.00407, 5.802579, 8.340226], [0.00814, 5.791158, 16.680452], [2.91107, 2.895579, 8.340226], [2.91514, 2.884158, 16.680452], [0.002035, 5.808289, 4.170113], [0.006105, 5.796868, 12.510339], [0.010175, 5.785447, 20.850565], [2.909035, 2.901289, 4.170113], [2.913105, 2.889868, 12.510339], [2.917175, 2.878447, 20.850565], [2.941265, 5.575502, 2.064873], [2.945335, 5.564081, 10.405099], [2.949405, 5.55266, 18.745325], [5.742738, 2.725599, 2.025944], [5.746808, 2.714178, 10.36617], [5.750878, 2.702757, 18.706396], [2.876805, 0.227077, 6.275353], [2.880875, 0.215656, 14.615579], [0.075332, 3.07698, 6.314283], [0.079402, 3.065559, 14.654509], [0.083472, 3.054138, 22.994735], [1.279712, 1.608951, 24.648652], [1.279712, 1.608951, 32.906368], [1.279712, 1.608951, 41.164084], [4.139756, 1.192974, 25.26917], [4.139756, 1.192974, 33.526887], [4.139756, 1.192974, 41.784603], [4.128564, 1.224382, 0.26912], [1.696628, 4.55821, 24.73093], [1.696628, 4.55821, 32.988646], [1.696628, 4.55821, 41.246362], [4.556672, 4.142233, 25.351448], [4.556672, 4.142233, 33.609165], [4.556672, 4.142233, 41.86688], [4.54548, 4.173641, 0.351398], [0.424396, 0.050234, 27.06448], [0.424396, 0.050234, 35.322196], [0.424396, 0.050234, 43.579912], [2.50718, 2.939536, 27.06448], [2.50718, 2.939536, 35.322196], [2.50718, 2.939536, 43.579912], [1.279712, 1.608951, 29.480306], [1.279712, 1.608951, 37.738022], [1.279712, 1.608951, 45.995738], [4.139756, 1.192974, 28.859789], [4.139756, 1.192974, 37.117505], [4.139756, 1.192974, 45.37522], [1.696628, 4.55821, 29.398029], [1.696628, 4.55821, 37.655744], [1.696628, 4.55821, 45.91346], [4.556672, 4.142233, 28.77751], [4.556672, 4.142233, 37.035227], [4.556672, 4.142233, 45.292942], [5.41199, 5.70095, 22.935622], [5.41199, 5.70095, 31.193338], [5.41199, 5.70095, 39.451054], [5.41199, 5.70095, 47.70877], [3.329205, 2.811648, 31.193338], [3.329205, 2.811648, 39.451054], [3.329205, 2.811648, 47.70877], [0.011193, 5.782592, 25.00005], [0.011193, 5.782592, 33.257767], [0.011193, 5.782592, 41.515483], [2.918192, 2.875592, 25.00005], [2.918192, 2.875592, 33.257767], [2.918192, 2.875592, 41.515483], [2.907, 2.907, 0.0], [0.011193, 5.782592, 29.128909], [0.011193, 5.782592, 37.386624], [0.011193, 5.782592, 45.64434], [2.918192, 2.875592, 29.128909], [2.918192, 2.875592, 37.386624], [2.918192, 2.875592, 45.64434], [2.946318, 5.628832, 27.06448], [2.946318, 5.628832, 35.322196], [2.946318, 5.628832, 43.579912], [5.784241, 2.784701, 27.06448], [5.78424, 2.784701, 35.322196], [5.78424, 2.784701, 43.579912], [2.890068, 0.122352, 22.935622], [2.890068, 0.122352, 31.193338], [2.890068, 0.122352, 39.451054], [2.890068, 0.122352, 47.70877], [0.052145, 2.966483, 31.193338], [0.052145, 2.966483, 39.451054], [0.052145, 2.966483, 47.70877]]}, "structure_after_relaxing_A": {"symbols": ["O", "O", "O", "O", "O", "O", "O", "O", "O", "O", "O", "O", "O", "O", "O", "O", "O", "O", "O", "O", "O", "O", "O", "O", "O", "O", "O", "O", "O", "O", "O", "O", "O", "Sc", "Sc", "Sc", "Lu", "Lu", "Lu", "Lu", "Lu", "Lu", "Lu", "Lu", "La", "La", "La", "Bi", "Bi", "Bi", "La", "La", "Bi", "Bi", "Bi", "O", "O", "O", "O", "O", "O", "O", "O", "O", "O", "O", "O", "O", "O", "O", "O", "O", "O", "O", "O", "O", "O", "O", "O", "O", "O", "O", "O", "O", "O", "O", "O", "O", "O", "O", "O", "O", "O", "O", "Zr", "Zr", "Zr", "Zr", "Zr", "Zr", "Zr", "Zr", "Zr", "Zr", "Zr", "Zr", "Zr", "Sr", "Sr", "Sr", "Pb", "Pb", "Pb", "Sr", "Sr", "Sr", "Sr", "Pb", "Pb", "Pb"], "cell": [[5.814, 0.0, 0.0], [0.0, 5.814, 0.0], [0.011192, -0.031408, 49.773198]], "positions": [[1.259206, 1.677442, 49.487828], [1.090456, 1.746553, 7.800487], [1.093887, 1.729699, 16.142331], [4.031587, 1.058421, 8.745408], [4.007356, 1.023099, 17.059039], [1.853191, 4.680734, 49.547077], [1.790553, 4.732737, 7.935045], [1.79067, 4.716189, 16.269148], [4.731684, 4.044604, 8.879965], [4.739184, 4.021207, 17.219857], [0.620917, 0.245535, 2.052448], [0.636227, 0.211989, 10.370668], [0.614493, 0.157591, 18.711657], [2.251348, 3.091086, 2.042463], [2.162119, 3.117812, 10.418968], [2.15279, 3.141606, 18.758653], [1.138807, 1.78974, 4.815431], [1.110051, 1.787359, 13.143409], [1.048098, 1.766639, 21.372633], [4.041094, 1.11555, 3.66832], [3.945503, 1.03201, 12.094189], [3.819946, 0.94635, 20.480636], [1.943234, 4.805191, 4.521436], [1.880706, 4.747726, 12.92649], [1.546968, 4.486624, 21.466694], [4.716662, 4.013924, 3.529368], [4.716159, 3.992377, 11.877269], [4.636731, 3.992439, 20.210265], [5.189058, 5.593824, 6.308892], [5.189983, 5.567747, 14.65001], [3.66559, 2.658304, 6.257161], [3.664091, 2.661925, 14.601711], [3.483144, 2.774901, 22.991357], [0.078956, -0.044804, 0.027436], [0.00407, 5.802579, 8.340226], [0.002003, 5.793997, 16.676854], [2.91107, 2.895579, 8.340226], [2.913651, 2.879196, 16.677388], [0.016393, 5.78435, 4.169163], [0.006105, 5.796868, 12.510339], [-0.061387, 5.834409, 20.837188], [2.924334, 2.912918, 4.141668], [2.913105, 2.889868, 12.510339], [2.893728, 2.839548, 20.893544], [2.953853, 5.602699, 2.051723], [2.945335, 5.564081, 10.405099], [2.937389, 5.547528, 18.698742], [5.688996, 2.650979, 1.969684], [5.746808, 2.714178, 10.36617], [5.765485, 2.753504, 18.748991], [2.876677, 0.227942, 6.277995], [2.880875, 0.215656, 14.615579], [0.071655, 3.045369, 6.30081], [0.079402, 3.065559, 14.654509], [0.228561, 3.250421, 22.884614], [1.275408, 1.585499, 24.585846], [1.279712, 1.608951, 32.906368], [1.265962, 1.625892, 41.177845], [4.092251, 1.180014, 25.334376], [4.139756, 1.192974, 33.526887], [4.147208, 1.209048, 41.791209], [4.172817, 1.302378, 0.475965], [1.547871, 4.435974, 24.592861], [1.696628, 4.55821, 32.988646], [1.699957, 4.573672, 41.256305], [4.472111, 4.197455, 25.420921], [4.556672, 4.142233, 33.609165], [4.540921, 4.161277, 41.862408], [4.607263, 4.142735, 0.513854], [0.430346, -0.159636, 27.053651], [0.424396, 0.050234, 35.322196], [0.414402, 0.126025, 43.589391], [2.507631, 2.98639, 27.072075], [2.50718, 2.939536, 35.322196], [2.498192, 2.927793, 43.580522], [1.307692, 1.576078, 29.470097], [1.279712, 1.608951, 37.738022], [1.292724, 1.612864, 45.956509], [4.134348, 1.181986, 28.883975], [4.139756, 1.192974, 37.117505], [4.181799, 1.252035, 45.356572], [1.668532, 4.528485, 29.433229], [1.696628, 4.55821, 37.655744], [1.713785, 4.587876, 45.890671], [4.548669, 4.150024, 28.806629], [4.556672, 4.142233, 37.035227], [4.507972, 4.202306, 45.329354], [5.24901, 5.526719, 23.00273], [5.412794, 5.658651, 31.192325], [5.41199, 5.70095, 39.451054], [5.433444, 5.970741, 47.732777], [3.337314, 2.823652, 31.198133], [3.329205, 2.811648, 39.451054], [3.275883, 2.766653, 47.730234], [-0.052225, 5.864943, 24.989999], [0.011193, 5.782592, 33.257767], [0.007125, 5.767452, 41.516453], [2.954457, 2.879066, 24.985066], [2.918192, 2.875592, 33.257767], [2.921997, 2.884139, 41.517016], [2.864296, 2.931257, -0.009426], [0.011884, 5.825226, 29.134849], [0.011193, 5.782592, 37.386624], [0.013411, 5.727613, 45.669077], [2.915366, 2.875663, 29.130119], [2.918192, 2.875592, 37.386624], [2.91727, 2.883894, 45.632766], [2.946315, 5.635913, 27.117558], [2.946318, 5.628832, 35.322196], [2.947409, 5.643981, 43.586952], [5.80402, 3.048974, 27.065949], [5.78424, 2.784701, 35.322196], [5.803494, 2.661981, 43.587576], [2.826539, 0.176893, 22.952177], [2.889463, 0.12046, 31.19764], [2.890068, 0.122352, 39.451054], [2.90225, 0.115483, 47.674963], [0.043348, 3.030946, 31.192274], [0.052145, 2.966483, 39.451054], [0.016043, 2.635484, 47.71212]]}}, "run_times": ["r²SCAN relaxation of a strained layer in the DFT code, 4 runs (20 atoms): 66 to 132 s each on 16 vCPUs (AMD EPYC).", "r²SCAN bands and permittivity of a strained layer in the DFT code, 2 runs (20 atoms): 129 to 160 s each on 16 vCPUs (AMD EPYC).", "r²SCAN, HSE06, dielectric-dependent hybrid and spin–orbit levels of a strained layer in the DFT code, 2 runs (20 atoms): 182 to 229 s each on 16 vCPUs (AMD EPYC).", "r²SCAN relaxation of the superlattice (120 atoms): 291 s on 16 vCPUs (AMD EPYC)."]}